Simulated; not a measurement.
{"formula": "CdMnCr4Se8", "space_group": "F-43m", "property": "Bader charges", "method": {"name": "r²SCAN, with Bader's analysis of the density", "program": "our DFT code", "known_error": "In our tests on over 100 crystals, our DFT code's and VASP's mean charges of an element differed by 0.01 e in the median, and by about 0.3 e at most, in perchlorates, where our DFT code's match a calculation with all the electrons."}, "notes": ["Sites are numbered by element in the order of the structure's list, and are given only where an element's atoms differ by 0.05 e or more.", "A Bader charge is not an oxidation state: in a salt it's usually smaller, and in an alloy it also counts how the atoms share the space.", "Our own script averages the atoms' charges, and gives any maximum of the density on a bond between two like atoms of a non-metal or metalloid to those atoms.", "The remaining notes are on the crystal's structure and ground state.", "r²SCAN can choose the wrong magnetic order, or give one to a crystal that really has none."], "caution": "The crystal's structure or ground state is in some doubt; see the notes after the results.", "values": {"mean_charges_e": {"Cd": 0.81, "Mn": 1.15, "Cr": 1.28, "Se": -0.89}, "charges_of_unlike_sites_e": {"Se1": -0.94, "Se2": -0.84}, "mean_basin_volumes_Å3": {"Cd": 21.3, "Mn": 15.7, "Cr": 10.9, "Se": 28.6}}, "structure": {"cell": {"a": 10.737}, "sites": [["Cd", "4a", 0, 0, 0], ["Mn", "4c", 0.25, 0.25, 0.25], ["Cr", "16e", 0.6248, 0.6248, 0.6248], ["Se", "16e", 0.3859, 0.3859, 0.3859], ["Se", "16e", 0.8605, 0.8605, 0.8605]], "relaxed_in": "r²SCAN", "starting_structure": "a calculated one from the Materials Project"}, "ground_state": {"method": "r²SCAN", "program": "our DFT code", "energy_above_hull_meV_per_atom": 2, "magnetic_order": "ferromagnetic"}, "notes_on_the_results": {"notes": ["The remaining notes are on the crystal's structure and ground state.", "The gap depends on the magnetic order: on the k-points of the final runs in r²SCAN, an order with opposed spins at +16.3 meV per Mn or Cr atom has a gap about 0.4 eV wider than the given order's.", "Without a U, the gap in r²SCAN of a compound with moments on an open d shell can be several times too narrow."]}, "run_times": {"this_property": ["Our DFT code, r²SCAN single point with Bader charges (14 atoms, 128 k-points, spin-polarised): 2.3 min on 4 vCPUs (Intel Xeon)."]}}